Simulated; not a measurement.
{"formula": "CaLaON", "space_group": "P4/mmm", "property": "band gap", "method": {"name": "HSE06, without phonons or spin–orbit coupling, but for the values that name the coupling", "program": "dft", "known_error": "In our tests on 150 semiconductors to which it gave 1 to 4 eV, HSE06 missed the measured gap by 0.3 eV on average, and was up to about 1 eV too narrow in ionic ones."}, "notes": ["The change that spin–orbit coupling makes to the gap is from HSE06 made self-consistent with it.", "In our tests on 16 gaps under 4 eV, HSE06 with the coupling was 0.2 eV narrower than measured on average, and it can be 1 eV narrower in an ionic crystal."], "structure": {"cell": {"a": 3.635, "c": 5.031}, "sites": [["Ca", "1a", 0, 0, 0], ["La", "1d", 0.5, 0.5, 0.5], ["O", "1c", 0.5, 0.5, 0], ["N", "1b", 0, 0, 0.5]], "relaxed_in": "r²SCAN", "starting_structure": "a calculated one from the Open Quantum Materials Database"}, "values": {"band_gap_eV": 1.06, "gap_type": "indirect", "valence_top_at": "M", "conduction_bottom_at": "Γ", "least_direct_gap_eV": 1.39, "least_direct_gap_at": "M", "band_gap_with_spin_orbit_eV": 0.9, "least_direct_gap_with_spin_orbit_eV": 1.21}, "ground_state": {"method": "r²SCAN", "program": "dft", "energy_above_hull_meV_per_atom": 71, "band_gap_eV": 0.44, "magnetic_order": "none"}, "run_times": {"this_property": ["HSE06 single point with band energies (4 atoms, 216 k-points, bands at 2 k-points): 13 s on 16 vCPUs (AMD EPYC).", "r²SCAN+SOC single point with band energies (4 atoms, 245 k-points, with a search for the band edges over many further k-points): 11 s on 4 vCPUs (AMD EPYC).", "HSE06+SOC single point (4 atoms, 216 k-points): 37 s on 16 vCPUs (AMD EPYC).", "Together these used 14 vCPU-minutes."]}}